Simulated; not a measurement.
{"formula": "Cs2SrEuBi2", "space_group": "P-4m2", "property": "altermagnetism and spin splitting", "method": {"name": "r²SCAN+rVV10", "program": "dft", "known_error": "Its classing of a given order agreed with a second analysis for all 137 antiferromagnets in our tests, so it is as sure as the calculated order and structure."}, "notes": ["In the calculated order, spins are opposed in all of the Eu–Eu pairs at 5.69 Å and in none at 8.04 Å. The real crystal's pattern can be another.", "The values leave out spin–orbit coupling.", "The remaining notes are on the crystal's structure and ground state.", "r²SCAN can make the volume of a compound of divalent Eu 5% too small.", "r²SCAN puts europium's filled 4f states too high, so the real gap may be much wider than r²SCAN's.", "The ground state's two gaps alone don't show whether spin–orbit coupling has inverted the bands.", "With spin–orbit coupling a gap in r²SCAN+rVV10 is usually too narrow, unless the bands are inverted, so it needn't be nearer the real one than the gap without.", "r²SCAN+rVV10 can choose the wrong magnetic order, or give one to a crystal that really has none."], "values": {"is_altermagnet": false, "largest_spin_moment_within_a_sphere_μB": 6.97}, "structure": {"cell": {"a": 5.688, "c": 8.94}, "sites": [["Cs", "2g", 0, 0.5, 0.3674], ["Sr", "1a", 0, 0, 0], ["Eu", "1b", 0.5, 0.5, 0], ["Bi", "2g", 0, 0.5, 0.8017]], "relaxed_in": "r²SCAN+rVV10", "starting_structure": "a calculated one from the Open Quantum Materials Database"}, "ground_state": {"method": "r²SCAN+rVV10", "program": "dft", "energy_above_hull_meV_per_atom": 1, "magnetic_order": "antiferromagnetic"}, "notes_on_the_results": {"notes": ["It isn't an altermagnet, since a translation takes one spin's atoms to the other's, which makes the two spins' bands the same at every k-point. None of the orders that were searched is one."]}}